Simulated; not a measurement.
{"formula": "NaVO2", "space_group": "C2/m", "property": "magnetic ordering temperature, exchange couplings and magnons", "method": {"name": "r²SCAN linear response, with a classical Monte Carlo", "program": "The DFT code and UppASD 6.0.2"}, "notes": ["These values belong to the calculated collinear order, which may well not be the real one, and another order would have others.", "The spins are turned slightly, with all the electrons free to relax, and the energy is mapped on E = −Σ J e·e over pairs of unit vectors, so a positive J favours parallel spins.", "The response leaves out the U with which the crystal was relaxed.", "The model leaves out anisotropy, which can hold a collinear order against a small gain.", "The Curie–Weiss temperature is much rougher than an ordering temperature, and can have the wrong sign where couplings compete.", "A coupling's neighbours are the number of such pairs that an atom of its first site has, on average.", "With the same couplings, quantum spins S would have mean-field and Curie–Weiss temperatures (S + 1)/S times as large as these classical ones.", "The remaining notes are on the crystal's structure and ground state.", "In our tests on oxides, the gap in r²SCAN with a U missed measured ones by 0.5 eV on average, and was about as often too wide as too narrow.", "r²SCAN+U can choose the wrong magnetic order, or give one to a crystal that really has none.", "With a U, an order of the d orbitals can distort a crystal far more than it really does."], "caution": "Some of these results are doubtful; see the notes after them.", "values": {"neel_temperature_K": 147, "mean_field_temperature_K": 341, "curie_weiss_temperature_K": -62, "model_keeps_the_order": false, "magnon_bandwidth_meV": null, "mean_spins_with_what_they_induce_μB": {"V": 1.89}, "chief_couplings": [{"pair": "V–V", "distance_Å": 2.97, "neighbours": 2, "spins": "parallel", "J_meV": 20.2}, {"pair": "V–V", "distance_Å": 3.02, "neighbours": 4, "spins": "opposed", "J_meV": -13.5}, {"pair": "V–V", "distance_Å": 5.18, "neighbours": 4, "spins": "opposed", "J_meV": 0.7}, {"pair": "V–V", "distance_Å": 5.27, "neighbours": 2, "spins": "parallel", "J_meV": -0.5}, {"pair": "V–V", "distance_Å": 5.6, "neighbours": 4, "spins": "parallel", "J_meV": -0.07}, {"pair": "V–V", "distance_Å": 5.94, "neighbours": 2, "spins": "parallel", "J_meV": -1.6}]}, "structure": {"cell": {"a": 5.27, "b": 2.971, "c": 5.637, "beta": 108.67}, "sites": [["Na", "2a", 0, 0, 0], ["V", "2d", 0, 0.5, 0.5], ["O", "4i", 0.2288, 0, 0.7028]], "relaxed_in": "r²SCAN+U (U = 1 eV on V)", "starting_structure": "a calculated one from the Materials Project"}, "ground_state": {"method": "r²SCAN+U", "program": "dft", "energy_above_hull_meV_per_atom": 0, "magnetic_order": "antiferromagnetic", "kind_of_order_is_decided_in_this_method": false}, "notes_on_the_results": {"notes": ["In this calculation it is an insulator.", "All of one atom's couplings add up to: V +87.9 meV. In such a sum each counts as positive where it favours this order. The model fades them out between 7 and 14 Å, and each sum is of the faded ones, though the chief couplings are given whole. In the model, parallel spins lie 52 meV per spin above this order, with the structure held.", "Cooled in UppASD, the model ends in another collinear order, 0.11 meV per spin below this order. That gain is 0.3% of the cooled state's energy. In that state the V–V pairs at 5.60 Å that are parallel in this order have a mean cosine of −1.00, and the V–V pairs at 6.37 Å that are opposed in this order have a mean cosine of +1.00.", "In a classical Monte Carlo (UppASD) the cooled state orders at 147 K, against 341 K in mean field. That state isn't the collinear order that was calculated, but is nearly level with it and has no net moment either, so its temperatures are taken for the crystal's. In one direction its order has next to no stiffness, since its layers or chains are hardly coupled or since couplings cancel, and a lone layer or chain of such spins never quite orders. So the Monte Carlo's figure is only an estimate: the temperature at which the order spreads across the finite sample that was simulated, or across one of its layers. Whether and where the real crystal orders would depend on its anisotropy and on quantum fluctuations, which are left out.", "The response is on a k-mesh of 384 points, with a smearing of 0.05 eV.", "The remaining notes are on the crystal's structure and ground state.", "The crystal's structure is within 0.1 Å of space group R-3m.", "The crystal's relaxation began in space group R-3m with 4 atoms in the primitive cell, and didn't keep that symmetry.", "The magnetic order is undecided, since the states that were compared may fill their orbitals differently."]}, "run_times": {"this_property": ["r²SCAN single point (8 atoms, 200 k-points, spin-polarised, light settings): 15 s on 4 vCPUs (AMD EPYC).", "r²SCAN single point with exchange couplings (8 atoms, 384 k-points, spin-polarised): 3.9 min on 4 vCPUs (Intel Xeon).", "UppASD, classical Heisenberg Monte Carlo temperature scan with the model's ground state (2 spins and 282 couplings per cell, supercells of some thousands of spins): 5.5 min on 2 vCPUs (AMD EPYC).", "Together these used 28 vCPU-minutes."]}}